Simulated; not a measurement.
{"formula": "C4H5BrN2S", "space_group": "Pca2_1", "property": "refractive index and optical absorption", "method": {"name": "r²SCAN+rVV10 by independent particles, moved to HSE06's gap, without excitons, local fields, phonons or spin–orbit coupling", "program": "dft", "known_error": "In our tests on three crystals of molecules or rare-gas atoms the refractive index was 6 to 9% too high, partly because their relaxed cells are denser than the measured ones."}, "notes": ["Local fields, which are strong in a molecule or a molecular ion, would lower the index most along its bonds, and can halve the birefringence.", "The onsets rest on HSE06's gap, which is too narrow in such crystals, and leave out excitons, which lower a real edge and so take back much of that error, or reverse it. In our two tests, that gap lay 0.3 and 0.4 eV above the measured edge of absorption.", "Coordinates of k are in the reciprocal axes of the conventional cell.", "The remaining notes are on the crystal's structure and ground state.", "In a crystal of molecules, the gap in r²SCAN+rVV10 was typically 35 to 45% narrower than by G₀W₀ in our tests."], "caution": "Some of these results are doubtful; see the notes after them.", "values": {"refractive_index_at_long_wavelengths": 1.9, "electronic_permittivity": 3.6, "refractive_index_at_589_nm": 2.0, "refractive_index_at_589_nm_by_polarisation": {"along a": 2.16, "along b": 1.84, "along c": 1.98}, "birefringence_at_long_wavelengths": 0.263, "birefringence_at_589_nm": 0.321, "abbe_number": 9.4, "onset_of_direct_absorption_at_1_per_μm_eV": 3.19, "onset_above_band_gap_eV": 0.06, "onset_of_direct_absorption_at_10_per_μm_eV": 3.22, "direct_absorption_at_589_nm_per_μm": 0, "efficiency_of_an_ideal_solar_cell_0.5_μm_thick_by_direct_absorption_percent": 2.8}, "structure": {"cell": {"a": 13.971, "b": 4.582, "c": 10.317}, "sites": [["C", "4a", 0.0767, 0.0852, 0], ["C", "4a", 0.081, 0.8771, 0.9033], ["C", "4a", 0.1711, 0.7977, 0.8625], ["C", "4a", 0.2475, 0.1107, 0.0174], ["H", "4a", 0.0101, 0.1691, 0.039], ["H", "4a", 0.0172, 0.7838, 0.8612], ["H", "4a", 0.1486, 0.3505, 0.1241], ["H", "4a", 0.1844, 0.6415, 0.7852], ["H", "4a", 0.1845, 0.8421, 0.3838], ["N", "4a", 0.1567, 0.1985, 0.0495], ["N", "4a", 0.2492, 0.9103, 0.9188], ["S", "4a", 0.1548, 0.232, 0.5906], ["Br", "4a", 0.0783, 0.6493, 0.255]], "relaxed_in": "r²SCAN+rVV10", "starting_structure": "a measured one from the Crystallography Open Database"}, "ground_state": {"method": "r²SCAN+rVV10", "program": "dft", "energy_above_hull_meV_per_atom": 215, "magnetic_order": "none"}, "notes_on_the_results": {"notes": ["Every transition is moved up by 0.79 eV, which makes the least direct gap 3.19 eV, as in HSE06. The band gap in HSE06 is 3.14 eV, and without phonons nothing is absorbed between the two.", "The transition across r²SCAN+rVV10's least direct gap, at a point near k = (0.33, 0, 0), is weak: its Kane energy 2|p|²/m is 0.14 eV, as a mean over polarisations (0.00 along a, 0.02 along b and 0.38 along c). Several states lie at each end, and the Kane energy is summed over those at one end. The first transition at that point whose mean Kane energy is 1 eV or more lies 1.32 eV higher. But absorption is strong just above that gap, so the transition across the least direct gap doesn't describe the edge.", "Up to 10 eV, the mean ε₂, smoothed by 0.1 eV, has 5 peaks, of which the lowest in energy and the most prominent are 3.0 at 3.4 eV, 5.2 at 4.4 eV, 2.6 at 6.3 eV and 3.7 at 7.4 eV.", "Sunlight (AM1.5G) offers 1.2 mA/cm² above the band gap of 3.14 eV, of which a film 500 nm thick on a mirror, with no reflection at its front, absorbs 1.1 by direct transitions. With only the radiative loss of a perfect absorber with that gap, a film's efficiency would be 2.8%.", "Spin–orbit coupling, which is left out, narrows the band gap by 0.06 eV, and may move the onsets by as much."]}, "run_times": {"this_property": ["HSE06 single point with band energies (52 atoms, 20 k-points, bands at 8 k-points): 43 s on 32 vCPUs (Intel Xeon).", "r²SCAN+rVV10 single point with independent-particle optics (52 atoms, 24 k-points, 234 bands, k·p interpolation between the k-points): 86 s on 16 vCPUs (Intel Xeon).", "r²SCAN+rVV10 single point with independent-particle optics (52 atoms, 24 k-points, 1 k-point for the optics, 72 empty bands): 27 s on 16 vCPUs (AMD EPYC).", "Together these used 53 vCPU-minutes."]}}